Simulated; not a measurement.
{"formula": "RhGeTe3", "space_group": "R-3", "property": "point defect", "of": {"defect": "Br on Te's site"}, "method": {"name": "DD-RSH-CAM supercell at one k-point, with the atoms held where r²SCAN+rVV10 left them after a search in PBEsol, and corrected for its size", "program": "VASP 6.6.1, with our DFT code for the band gap and the permittivities, our DFT code for the step to the valence-band top, and pydefect 0.10.1 for the correction", "known_error": "Seventeen donors' levels were 0.19 eV from measured ones on average, but the six deeper than 0.1 eV were 0.4 off and the worst 1.7. Any check of this hybrid's levels against measurement, here or in the notes, used r²SCAN's step from the supercell's highest filled level to the valence-band top. None was repeated with the hybrid's own step, which is used here. That step is calculated in our DFT code, and is taken to be the same in VASP."}, "notes": ["Charges from +1 to −1 were calculated, in a supercell of 50 atoms whose images lie 10.3 Å apart. There, at one mean-value k-point, away from Γ, VASP relaxed twelve defect structures with PBEsol, and then, with r²SCAN+rVV10, the best at each charge that the defect held. A relaxation stops, often at its first step in the second functional, once it is predicted to gain under 4 meV more in the first or 8 meV in the second, and that gain is counted. One that runs out of steps may have up to 50 meV left. The size correction (after Kumagai and Oba) uses a static permittivity of 12 to 21 by axis.", "Only the nearest neighbours are listed, so longer bonds may be left out.", "The remaining notes are on the crystal's structure and ground state.", "With spin–orbit coupling a gap in r²SCAN+rVV10 is usually too narrow, so it needn't be nearer the real one than the gap without."], "caution": "The crystal's structure or ground state is in some doubt; see the notes after the results.", "structure": {"cell": {"a": 6.815, "c": 19.986}, "sites": [["Rh", "6c", 0, 0, 0.1652], ["Ge", "6c", 0, 0, 0.4403], ["Te", "18f", 0.0042, 0.3801, 0.4192]], "relaxed_in": "r²SCAN+rVV10", "starting_structure": "a calculated one from the Alexandria database"}, "values": {"host_band_gap_eV": 0.52, "stable_charges": [1, -1], "further_charges_may_be_stable": true, "transition_levels": [{"charges": "+1/-1", "above_valence_band_eV": 0.3, "below_conduction_band_eV": 0.22}]}, "ground_state": {"method": "r²SCAN+rVV10", "program": "our DFT code", "energy_above_hull_meV_per_atom": 26, "magnetic_order": "none"}, "notes_on_the_results": {"notes": ["VASP then ran DD-RSH-CAM on three of the defect's structures and on the perfect cell, with the atoms held. Those are the states that were stable in r²SCAN or might become so, and the hybrid hasn't tested any other charge. The valence-band top is the perfect cell's highest level, moved by DD-RSH-CAM's own step from its k-point to the true top, and the gap of 0.5 eV is DD-RSH-CAM's by our DFT code. These values leave out spin–orbit coupling, which narrows the ground state's gap by 0.20 eV. The step from the perfect cell's highest filled level to the valence-band top is 0.28 eV, by two DD-RSH-CAM runs in our DFT code on r²SCAN+rVV10's structures: the perfect supercell at its one k-point, and the crystal's own cell on a k-mesh. Having only one k-point shifts that level, usually downwards through the exact exchange, and counting the step from it cancels that error. DD-RSH-CAM's share of exact exchange falls from 100% at short range to 6% at long range, which is the inverse of the crystal's electronic permittivity, and is half way between at 0.4 Å. Where a band edge is made of d levels whose shell isn't full, DD-RSH-CAM's gap can be far too wide: by 1 to 3 eV in the monoxides from MnO to NiO (Liu et al., 2020, J. Phys.: Condens. Matter 32, 015502). In our tests it is 0.7 eV too wide in TiO₂, whose shell is empty, and in LiCoO₂, whose cobalt has no moment, it is 6.5 eV where HSE06 gives 4.2.", "As the Fermi level rises through the gap, the defect's charge goes from +1 to −1. (+1/−1) lies 0.30 eV above the valence-band top and 0.22 eV below the conduction-band bottom. It takes more than one electron at once, but there the charge 0 lies 0.08 eV higher, so near that a negative U isn't shown.", "Counting from the valence-band top, the study from r²SCAN+rVV10's energies, in HSE06's gap of 0.6 eV, has (+1/−1) at 0.40 eV. That puts (+1/−1) 0.20 eV below HSE06's conduction-band bottom.", "At a charge of +1, it has 1 Ge at 2.52 Å and 2 Rh at 2.75 Å, where Te had 1 Ge at 2.61 Å and 2 Rh at 2.68 Å, and lies 0.3 Å off the site. At a charge of −1, it has 2 Rh at 2.59 Å and 1 Ge at 2.89 Å, where Te had 1 Ge at 2.61 Å and 2 Rh at 2.68 Å, and lies 0.3 Å off the site.", "The remaining notes are on the crystal's structure and ground state.", "In r²SCAN+rVV10, a gap as narrow as this crystal's is often half the real one, or less."]}, "run_times": {"this_property": ["Our DFT code, r²SCAN DFPT permittivity and Born charges with their ground state (10 atoms, 196 k-points, further k-points of its own for the field's response): 78 s on 16 vCPUs (AMD EPYC).", "Our DFT code, RPA@r²SCAN dielectric matrix at one q-point with its ground state (10 atoms, 4 k-points, 1,118 empty bands, 150 eV screening cutoff): 30 s on 16 vCPUs (Intel Xeon).", "Our DFT code, DD-RSH-CAM single point, 2 runs (10 atoms, 4×4×4 k-mesh): 3.1 to 3.8 min each on 16 vCPUs (Intel Xeon).", "Our DFT code, DD-RSH-CAM's screened stand-in single point with band energies (10 atoms, 4×4×4 k-mesh, bands at 3 k-points): 2.8 min on 16 vCPUs (Intel Xeon).", "Our DFT code, r²SCAN single point, 2 runs (10 atoms): 9 s (50 k-points) and 17 s (196 k-points) on 4 vCPUs (AMD EPYC).", "Our DFT code, r²SCAN single point with band energies (10 atoms, 98 k-points, bands at 91 k-points): 9 s on 16 vCPUs (AMD EPYC).", "Our DFT code, r²SCAN single point with band energies, 4 runs (10 atoms, 98 k-points): from 13 s (bands at 15 k-points) to 21 s (bands at 45 k-points) on 4 vCPUs (AMD EPYC), summing to 65 s.", "Our DFT code, HSE06 single point with band energies (10 atoms, 4×4×4 k-mesh, bands at 3 k-points): 2.5 min on 16 vCPUs (Intel Xeon).", "Our DFT code, HSE06 single point (10 atoms, 4×4×4 k-mesh): 84 s on 16 vCPUs (Intel Xeon).", "Our DFT code, r²SCAN single point with band energies (10 atoms, 81 k-points, bands at 4 k-points): 15 s on 4 vCPUs (Intel Xeon).", "Our DFT code, r²SCAN DFPT Γ-point phonons, permittivity and Born charges with their ground state (10 atoms, 196 k-points, further k-points of its own for the field's response): 5.4 min on 16 vCPUs (Intel Xeon).", "pydefect, finite-size charge corrections, 13 runs: 2 to 3 s each on 4 vCPUs (AMD EPYC), summing to 28 s.", "Our DFT code, DD-RSH-CAM single point of the perfect supercell for the step to the valence-band top (50 atoms, 1 k-point): 16 s on 16 vCPUs (Intel Xeon).", "Our DFT code, DD-RSH-CAM single point with band edges for the step to the valence-band top (10 atoms, 100 k-points): 36 s on 16 vCPUs (Intel Xeon).", "Its runs, timed or not, include those on the perfect crystal, and the semilocal search for the defect's structures."]}}